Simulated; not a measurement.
{"formula": "CuMnCl6", "space_group": "C2/m", "property": "relaxed structure and formation energy", "method": {"name": "r²SCAN+U+rVV10 (U = 1.7 eV on Mn)", "program": "dft", "known_error": "On oxides and halides with a U in our tests, it missed measured formation enthalpies by 0.03 eV per atom and volumes by 2% on average. Its competing phases and elements may have used any of our builds. Put on one zero, their energies agreed within 0.13 meV per atom in nine of ten, but about one magnetic run in fifty ended in another state."}, "notes": ["The hull is built from a list of measured and predicted phases of these elements, in the same method. Most of those were relaxed by a learned potential and then loosely by DFT, which in a few left the potential's cell as it was.", "The energies of the metals with a U, and of O₂, F₂ and Cl₂, each have a shift that is fitted to measured formation enthalpies.", "A label such as Cl1 counts that element's sites, in the structure's order.", "The formation energy is relative to fcc Cu, Mn's fitted energy and Cl₂'s fitted energy.", "Our list of phases has no other structure of this formula, so none was compared.", "r²SCAN binds monovalent Cu in halides too weakly against divalent Cu and the metal, by 0.3 to 0.5 eV for each Cu atom in our tests against measurement. So it makes the real CuCl, CuBr and CuI unstable, and halides with less Cu too stable.", "r²SCAN+U+rVV10 can choose the wrong magnetic order, or give one to a crystal that really has none."], "caution": "Some of these results are doubtful; see the notes after them.", "structure": {"cell": {"a": 6.117, "b": 10.325, "c": 5.925, "beta": 98.59}, "sites": [["Cu", "2a", 0, 0, 0], ["Mn", "2c", 0, 0, 0.5], ["Cl", "4i", 0.3254, 0, 0.7411], ["Cl", "8j", 0.1307, 0.1524, 0.2695]], "relaxed_in": "r²SCAN+U+rVV10 (U = 1.7 eV on Mn)", "before_relaxation": {"source": "a calculated one from the Alexandria database", "space_group": "C2/m", "cell": {"a": 6.597, "b": 11.291, "c": 6.105, "beta": 105.32}, "sites": [["Cu", "2a", 0, 0, 0], ["Mn", "2c", 0, 0, 0.5], ["Cl", "4i", 0.3163, 0, 0.7491], ["Cl", "8j", 0.1117, 0.1396, 0.2806]]}}, "values": {"formation_energy_eV_per_atom": -0.832, "energy_above_hull_meV_per_atom": 68, "band_gap_eV": 0.32, "gap_is_direct": false, "least_direct_gap_eV": 0.46, "density_g_per_cm3": 2.97, "volume_Å3_per_atom": 23.13, "magnetic_order": "ferrimagnetic", "kind_of_order_is_decided_in_this_method": false, "net_moment_μB_per_formula_unit": 2.0, "dimensions_of_bonding": 1, "is_polar": false, "nearest_neighbours_Å": {"Mn–Cl": 2.27, "Cu–Cl": 2.3}, "neighbours": {"Cu": "6 Cl (4 at 2.30 and 2 at 2.69 Å) and 2 Mn at 2.96 Å [CuCl₆ octahedron, uneven bonds, angles 79 to 101°]", "Mn": "6 Cl (2 at 2.27 and 4 at 2.30 Å) and 2 Cu at 2.96 Å [MnCl₆ octahedron, angles 86 to 94°]", "Cl1": "1 Mn at 2.27 Å and 1 Cu at 2.69 Å (Mn–Cl–Cu 73°)", "Cl2": "1 Cu at 2.30 Å and 1 Mn at 2.30 Å (Cu–Cl–Mn 80°)"}, "lowest_mixture_of_other_formulas": [{"formula": "MnCl3", "space_group": "P-1", "share_of_atoms": 0.5, "formation_energy_eV_per_atom": -1.253, "structure_is_by_analogy": true}, {"formula": "CuCl2", "space_group": "C2/m", "share_of_atoms": 0.375, "formation_energy_eV_per_atom": -0.73, "structure_is_from": "the Materials Project"}, {"formula": "Cl2", "share_of_atoms": 0.125}], "energy_above_that_mixture_meV_per_atom": 68}, "notes_on_the_results": {"notes": ["DFT reaches this structure both by itself and after a learned potential has taken the relaxation's first steps. No distortion of lower symmetry was looked for, except any that an order of spins or orbitals brings, so the crystal may be unstable against one.", "Through its 6 Cl, Cu shares faces with 2 Mn. Through its 6 Cl, Mn shares faces with 2 Cu.", "The strongest bonds, judged by their lengths, form chains, and the shortest contact between those is Cl–Cl at 3.47 Å.", "The magnetic order is undecided, since the lowest states are too close to rank with confidence.", "Occupations of the d shells' natural orbitals, out of 1 for each spin, with U = 1.7 eV on Mn: Mn, majority 1.00 × 3, 0.66, 0.64 and minority 0.33, 0.30, 0.11, 0.10, 0.08.", "The electrons with a U may settle in several states, and this is the lowest that a search found in this cell.", "The band gap is indirect, from a point near k = (0.57, 0.02, 0.05) to a point near k = (0, 0.76, 0.5). Both edges of the gap belong to the majority spin. The least direct gap within one spin lies at a point near k = (0, 0.59, 0.5). Here k is in the reciprocal axes of the conventional cell.", "The crystal has moments on Cu, which has no U, and in our tests on such compounds the gap in r²SCAN+U+rVV10 was typically a third of HSE06's."]}, "run_times": {"relaxation_and_ground_state": ["The learned potential PET-OMat, first guess at the structure, which DFT may not use (8 atoms): 7 s on 4 vCPUs (AMD EPYC).", "r²SCAN+U+rVV10 single point, 12 runs (8 atoms, spin-polarised): from 7 s (30 k-points, light settings) to 15 s (40 k-points) on 4 vCPUs (Intel Xeon), summing to 2.2 min.", "r²SCAN+U+rVV10 single point, 17 runs (spin-polarised): from 6 s (8 atoms, 240 k-points) to 27 s (16 atoms, 80 k-points, light settings) on 16 vCPUs, summing to 3.3 min.", "r²SCAN+U+rVV10 relaxation, 7 runs (spin-polarised): from 7 s (8 atoms, 40 k-points, 6 steps) to 30 s (16 atoms, 120 k-points, 5 steps) on 16 vCPUs, summing to 1.9 min.", "r²SCAN+U+rVV10 search for the lowest filling of the orbitals (8 atoms, 18 k-points, spin-polarised, light settings): 14 s on 4 vCPUs (Intel Xeon).", "r²SCAN+U+rVV10 single point with band energies, 3 runs (8 atoms, 240 k-points, spin-polarised): from 7 s (bands at 53 k-points) to 37 s (bands at 210 k-points) on 16 vCPUs, summing to 54 s.", "Together these used 1.8 vCPU-hours."]}}